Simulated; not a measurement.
{"formula": "CsRh2F7", "space_group": "C2/c", "property": "relaxed structure and formation energy", "method": {"name": "r²SCAN", "program": "dft", "known_error": "On oxides and halides in our tests, it missed measured formation enthalpies by 0.07 eV per atom and volumes by 1% on average. Its competing phases and elements may have used any of our builds. Put on one zero, their energies agreed within 0.13 meV per atom in nine of ten, but about one magnetic run in fifty ended in another state."}, "notes": ["A learned potential took the relaxation's first steps, and DFT finished it. No distortion of lower symmetry was looked for, except any that an order of spins or orbitals brings, so the crystal may be unstable against one.", "The hull is built from a list of measured and predicted phases of these elements, in the same method. Most of those were relaxed by a learned potential and then loosely by DFT, which in a few left the potential's cell as it was.", "In our tests the cohesive energies of 22 transition metals missed by 0.4 eV per atom on average, and a compound carries its elements' errors in proportion.", "A label such as F1 counts that element's sites, in the structure's order.", "The formation energy is relative to bcc Cs, fcc Rh and F₂ molecules.", "Our list of phases has no other structure of this formula, so none was compared.", "In our tests on compounds of Rh, Ir, Pd, Pt or Au with oxygen or a halogen, the gap in r²SCAN was typically 30 to 50% narrower than HSE06's, which may itself be too wide."], "structure": {"cell": {"a": 11.643, "b": 10.316, "c": 5.504, "beta": 116.75}, "sites": [["Cs", "4e", 0, 0.1753, 0.25], ["Rh", "8f", 0.1826, 0.3819, 0.8886], ["F", "4e", 0, 0.694, 0.25], ["F", "8f", 0.1217, 0.4658, 0.5227], ["F", "8f", 0.1475, 0.0522, 0.9831], ["F", "8f", 0.2494, 0.2251, 0.7695]], "relaxed_in": "r²SCAN", "before_relaxation": {"source": "a guess, made by putting other elements into another crystal's structure, and relaxing or resizing it with learned potentials", "space_group": "C2/c", "cell": {"a": 11.632, "b": 10.268, "c": 5.522, "beta": 116.57}, "sites": [["Cs", "4e", 0, 0.1787, 0.25], ["Rh", "8f", 0.1819, 0.3817, 0.8863], ["F", "4e", 0, 0.696, 0.25], ["F", "8f", 0.1203, 0.4648, 0.5187], ["F", "8f", 0.1483, 0.0519, 0.9868], ["F", "8f", 0.2497, 0.2237, 0.7702]]}}, "values": {"formation_energy_eV_per_atom": -2.078, "energy_above_hull_meV_per_atom": 12, "cohesive_energy_eV_per_atom": 3.85, "band_gap_eV": 1.32, "gap_is_direct": true, "least_direct_gap_eV": 1.32, "density_g_per_cm3": 5.31, "volume_Å3_per_atom": 14.76, "magnetic_order": "none", "dimensions_of_bonding": 3, "is_polar": false, "nearest_neighbours_Å": {"Rh–F": 1.9, "Cs–F": 2.85}, "neighbours": {"Cs": "12 F at 2.85 to 3.37 Å [CsF₁₂ anticuboctahedron; 2 more F at 3.82 Å]", "Rh": "6 F at 1.90 to 2.06 Å [RhF₆ octahedron, angles 79 to 98°]", "F1": "2 Rh at 2.06 Å (135° apart) and 2 Cs at 3.06 Å", "F2": "2 Rh at 2.00 and 2.01 Å (133° apart) and 1 Cs at 3.37 Å", "F3": "1 Rh at 1.90 Å and 2 Cs at 2.85 and 3.00 Å", "F4": "2 Rh at 2.01 and 2.03 Å (101° apart) and 2 Cs at 3.07 and 3.14 Å"}, "shortest_distances_of_other_pairs_Å": {"Rh–Rh": 3.11, "Cs–Rh": 3.83}, "lowest_mixture_of_other_formulas": [{"formula": "RhF3", "space_group": "R-3c", "share_of_atoms": 0.6, "formation_energy_eV_per_atom": -1.811, "structure_is_from": "the Materials Project"}, {"formula": "Cs2RhF5", "space_group": "Pnma", "share_of_atoms": 0.4, "formation_energy_eV_per_atom": -2.508, "structure_is_by_analogy": true}], "energy_above_that_mixture_meV_per_atom": 12}, "notes_on_the_results": {"notes": ["Through its 6 F, Rh shares an edge with 1 Rh, and corners with 3 Rh (Rh–F–Rh 133 to 135°). That count leaves out Cs.", "The relaxed crystal is itself among the listed phases, one built by analogy with a form of CsAu₂F₇.", "No moments survive from a start with parallel spins.", "The band gap is direct, at Γ."]}, "run_times": {"relaxation_and_ground_state": ["The learned potential PET-MAD, first guess at the structure, which DFT may not use (20 atoms): 15 s on 4 vCPUs (AMD EPYC).", "r²SCAN single point (20 atoms, 32 k-points, spin-polarised): 20 s on 4 vCPUs (AMD EPYC).", "r²SCAN single point (20 atoms, 144 k-points): 10 s on 16 vCPUs (Intel Xeon).", "r²SCAN relaxation (20 atoms, 32 k-points, 6 steps): 6 s on 16 vCPUs (Intel Xeon).", "r²SCAN single point with band energies (20 atoms, 32 k-points, bands at 84 k-points): 10 s on 16 vCPUs (AMD EPYC).", "r²SCAN single point with band energies (20 atoms, 32 k-points, bands at 5 k-points): 8 s on 4 vCPUs (AMD EPYC).", "Together these used 9.8 vCPU-minutes."]}}